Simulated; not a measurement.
{"formula": "Mg2GeO4", "space_group": "Imma", "property": "band gap", "method": {"name": "HSE06, without phonons or spin–orbit coupling, but for the values that name the coupling", "program": "dft"}, "notes": ["HSE06's band edges were sought on its k-mesh, at points where the ground state's bands lie at or near their edges, and where its own levels pointed to a narrower gap. So a place that symmetry doesn't fix is usually taken from those bands, and is only rough.", "Coordinates of k are in the reciprocal axes of the conventional cell."], "values": {"band_gap_eV": 4.93, "gap_type": "indirect", "valence_top_at": "near k = (0, 0, 0.48)", "conduction_bottom_at": "Γ", "least_direct_gap_eV": 5.06, "least_direct_gap_at": "Γ", "band_gap_with_spin_orbit_eV": 4.94}, "measured": ["Measured on Mg2GeO4 (spinel, Fd-3m): optical gap 5.1 eV (film, spectroscopic ellipsometry)."], "structure": {"cell": {"a": 5.891, "b": 5.871, "c": 8.355}, "sites": [["Mg", "4c", 0.25, 0.25, 0.25], ["Mg", "4e", 0, 0.25, 0.6396], ["Ge", "4a", 0, 0, 0], ["O", "8h", 0, 0.0141, 0.2208], ["O", "8i", 0.2221, 0.25, 0.0007]], "relaxed_in": "r²SCAN", "starting_structure": "a guess, made by putting other elements into another crystal's structure, and relaxing or resizing it with learned potentials"}, "ground_state": {"method": "r²SCAN", "program": "dft", "energy_above_hull_meV_per_atom": 52, "band_gap_eV": 3.8, "magnetic_order": "none"}, "notes_on_the_results": {"notes": ["The gap with spin–orbit coupling is HSE06's, plus the 0.01 eV that the coupling adds to the gap in r²SCAN on this structure.", "The remaining notes are on the crystal's structure and ground state.", "The crystal lies 52 meV per atom above another structure of this formula, a measured one (COD 9010486) in space group Fd-3m."], "on_the_method": {"known_error": "In our tests on crystals other than halides to which it gave 4 to 6 eV, HSE06 missed 14 measured band gaps by 0.4 eV on average, nearly always too narrow, and 28 edges of absorption by as much, either way."}}, "run_times": {"this_property": ["HSE06 single point with band energies (14 atoms, 48 k-points, bands at 5 k-points): 15 s on 16 vCPUs (AMD EPYC).", "r²SCAN+SOC single point with band energies (14 atoms, 72 k-points, with a search for the band edges over many further k-points): 9 s on 16 vCPUs (AMD EPYC).", "Together these used 6.4 vCPU-minutes.", "Of these, the runs added for a study of the band edges with spin–orbit coupling (methods run: r²SCAN+SOC) used 2.4 vCPU-minutes.", "A calculation may also rest on runs that weren't added for it."]}}